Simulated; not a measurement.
{"formula": "MgO", "space_group": "Fm-3m", "property": "the elastic constants, and the bulk, shear and Young's moduli", "method": {"name": "small strains, starting from the crystal as relaxed in LDA", "program": "our DFT code", "run_in": "LDA", "as_run": ["Our DFT code strained the relaxed crystal, in LDA."], "in_general": "The cell is strained slightly along each independent direction, its atoms are relaxed, and the elastic constants are read from the stresses, in the ground state's own method and magnetic order. The moduli are Hill's means for a dense polycrystal at 0 K. They say how a perfect crystal gives at first, and nothing of when it yields or breaks. Our DFT code, VASP or ABINIT gives the forces and stresses, and our own scripts fit the constants to them. Outside our DFT code they also relax the atoms, and they correct VASP's stress for its cutoff."}, "notes": ["Our DFT code strained the relaxed crystal, in LDA."], "structure": {"cell": {"a": 4.16}, "sites": [["Mg", "4a", 0, 0, 0], ["O", "4b", 0.5, 0.5, 0.5]], "relaxed_in": "LDA", "starting_structure": "a measured one from the Crystallography Open Database"}, "values": {"bulk_modulus_in_GPa": 173, "shear_modulus_in_GPa": 137, "Young's_modulus_in_GPa": 324}, "notes_on_the_results": {"notes": ["Elastic constants in GPa (atoms relaxed under strains of about 1%): C₁₁ = 326, C₁₂ = 95.8, C₄₄ = 153.", "A polycrystal, by Hill's mean: bulk modulus 173 GPa, shear modulus 137 GPa, Young's modulus 324 GPa, Poisson's ratio 0.19."]}, "run_times": {"this_calculation": ["Our DFT code, LDA relaxation in a fixed cell for the elastic constants, 2 runs (2 atoms, 10×10×10 k-mesh, 1 step): 1 to 4 s each on 4 vCPUs (Intel Xeon)."]}}